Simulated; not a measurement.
{"formula": "V3Fe", "space_group": "P4/mmm", "property": "electric field gradients and quadrupole couplings", "method": {"name": "r²SCAN", "program": "dft", "known_error": "In our tests on 74 crystals, none a known magnet or with a U, 83 quadrupole couplings lay typically 10% from the measured ones, but small ones can be far off, and in four salts with nearly degenerate d orbitals Fe's Mössbauer splittings were mostly 1.6 to 3 times too large."}, "notes": ["The gradients are for atoms at rest. Vzz is the tensor's principal value of largest size. A coupling is the size of eQVzz/h, for the isotope's tabulated quadrupole moment Q (Stone, IAEA, INDC(NDS)-0833, 2021). A site's number counts its element's sites in the structure's order.", "The gradients are those of the magnetic state, whose order, uneven filling of the orbitals or slight distortion can give a site a gradient or an asymmetry that the structure's symmetry forbids. Where it makes a site's atoms differ, the largest is given. An NQR line leaves out the hyperfine field of that order, which would split it.", "The remaining notes are on the crystal's structure and ground state.", "r²SCAN puts the magnetic metals Cr, Fe and Co too low in energy beside many of their compounds, so one that has been made can seem unstable, most of all where that element is among its competing phases.", "r²SCAN can give a metal moments that are too large, or that the real one lacks, and can choose the wrong order."], "caution": "Some of these results are doubtful; see the notes after them.", "structure": {"cell": {"a": 4.141, "c": 2.945}, "sites": [["V", "1a", 0, 0, 0], ["V", "2e", 0, 0.5, 0.5], ["Fe", "1c", 0.5, 0.5, 0]], "relaxed_in": "r²SCAN", "starting_structure": "a calculated one from the Alexandria database"}, "values": {"sites": {"V1": {"Vzz_1e21_V_per_m2": -2.17, "asymmetry": 0.0, "Vzz_axis": "along c", "isotope": "51V", "quadrupole_coupling_size_MHz": 2.73, "highest_NQR_line_MHz": 0.586}, "V2": {"Vzz_1e21_V_per_m2": 0.45, "asymmetry": 0.88, "Vzz_axis": "at right angles to c", "isotope": "51V", "quadrupole_coupling_size_MHz": 0.567, "highest_NQR_line_MHz": 0.111}, "Fe": {"Vzz_1e21_V_per_m2": 3.41, "asymmetry": 0.0}}}, "ground_state": {"method": "r²SCAN", "program": "dft", "energy_above_hull_meV_per_atom": 20, "magnetic_order": "ferrimagnetic"}, "notes_on_the_results": {"notes": ["By Löwdin's projections, V1's d orbitals hold 4.11 electrons, and dxy + dx²−y² − (dxz + dyz)/2 − dz² is +0.01, with z along the axis of Vzz; V2's d orbitals hold 3.99 electrons, and dxy + dx²−y² − (dxz + dyz)/2 − dz² is +0.19, with z along the axis of Vzz. These counts move charge from anions to cations, so they compare only between sites with like neighbours, and to about 0.03 electron. A positive imbalance makes Vzz more positive, but uneven p orbitals, which aren't counted, often outweigh it.", "At Fe, a coarser mesh of k-points may change the gradient by up to a quarter, or by 0.04 × 10²¹ V/m² where it is small.", "Where the asymmetry is near 1, Vzz's sign and axis say little.", "The remaining notes are on the crystal's structure and ground state.", "The crystal lies 20 meV per atom above another structure of this formula, one built by analogy with a form of Mn₃Fe, in space group P4/mmm too but with its atoms arranged differently.", "Another structure of this formula, one from the Materials Project in space group Pm-3n, lies 7 meV per atom below the crystal."]}, "run_times": {"this_property": ["r²SCAN single point with electric field gradients, 2 runs (4 atoms, spin-polarised): 47 s (7,448 k-points) and 1.9 min (19,494 k-points) on 16 vCPUs (Intel Xeon).", "r²SCAN single point (4 atoms, 4,096 k-points, spin-polarised): 2.9 min on 4 vCPUs (Intel Xeon).", "Together these used 54 vCPU-minutes."]}}